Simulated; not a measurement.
{"formula": "BaMgCuGa", "space_group": "R3m", "property": "optical response and colour of a metal", "method": {"name": "r²SCAN", "program": "dft", "known_error": "In our tests on 21 metals, its reflectance near 633 nm missed the measured one by 4 percentage points in the median, but by 19 to 28 in copper, TiN and AuAl₂, and in an earlier test by 38 in VN."}, "notes": ["The spectrum is that of independent particles, without local fields or spin–orbit coupling. The free electrons' damping isn't calculated, but taken as 0.1 eV. The transitions between bands are smeared by 0.1 eV, and their lifetimes, which would smooth peaks and dips, are left out.", "A reflectance is a flat surface's at normal incidence, and the colour is that of its mirror reflection in daylight. They and ε are means over polarisations. The film is free-standing and has that mean ε, and the sunlight is AM1.5G. The sphere is far smaller than the wavelength, and a value for a range is a mean over photon energy. The dip is the lowest clear local minimum from 390 to 750 nm, and its place is only rough.", "r²SCAN puts the filled d bands of Cu too high, so any transitions from them begin too low, in a true metal by some tenths of an eV. These are the figures of the magnetic order that is given, and can change much with that order. The plasma energy and colour can be far off if the moments are false.", "The lowest plasmon is taken as the first energy at which ε₁ rises through zero with an ε₂ under 2, or under 5 if that zero is sharp. The strongest peak of energy loss can lie far higher. Over 8 eV ε₁ often grazes zero, so the plasmon can be many eV wide, and another zero could have counted. Its energy hasn't been tested against measurement."], "caution": "The crystal's structure or ground state is in some doubt; see the notes after the results.", "structure": {"cell": {"a": 4.556, "c": 17.717}, "sites": [["Ba", "3a", 0, 0, 0], ["Mg", "3a", 0, 0, 0.4935], ["Cu", "3a", 0, 0, 0.8213], ["Ga", "3a", 0, 0, 0.1959]], "relaxed_in": "r²SCAN", "starting_structure": "a calculated one from the Alexandria database"}, "values": {"unscreened_plasma_energy_of_free_electrons_eV": 3.43, "least_unscreened_plasma_energy_over_polarisations_eV": 2.71, "polarisation_of_plasmon_and_onset": "across c", "lowest_plasmon_eV": 9.72, "interband_onset_eV": null, "reflectance_percent": {"450 nm": 41, "550 nm": 45, "633 nm": 56, "650 nm": 55}, "permittivity_at_633_nm": {"ε1": -6.0, "ε2": 11}, "dip_in_reflectance": {"wavelength_nm": 460, "reflectance_percent": 40}, "interband_ε2": {"0.5 eV": 38, "0.75 eV": 45, "1 eV": 39, "1.25 eV": 23, "1.5 eV": 18, "2 eV": 10, "3 eV": 10, "5 eV": 4.4}, "plasmonic_quality_−ε1/ε2_at_633_nm": 0.52, "colour_CIELAB": {"L*": 74, "a*": 8, "b*": 7, "C*": 11}, "sunlight_absorbed_by_an_opaque_piece_percent": 44, "daylight_through_a_10_nm_film_percent": 44, "width_of_hyperbolic_range_eV": 0.0, "absorption_of_a_small_sphere_in_water_um2_per_um3": {"400 to 700 nm": 23, "700 to 1350 nm": 7.1}, "mean_interband_ε2_from_800_to_2500_nm": 33}, "ground_state": {"method": "r²SCAN", "program": "dft", "energy_above_hull_meV_per_atom": 98, "magnetic_order": "ferromagnetic", "kind_of_order_is_decided_in_this_method": false}, "notes_on_the_results": {"notes": ["The free electrons' plasma energy is 3.43 eV (3.7 across c and 2.7 along c). The plasmon is given for light polarised across c, where the crystal conducts best. That polarisation's ε₁ first rises through zero at 0.51 eV, but with an ε₂ of 58 that is too damped to count as a plasmon. The lowest zero that is sharp, or has little loss, is the plasmon at 9.72 eV.", "Up to 8 eV, the mean ε₂ of the transitions between bands has local peaks of 45 at 0.8 eV and 11 at 2.9 eV. For light polarised across c, the ε₂ of the transitions between bands is already over 1 at 0.3 eV, the lowest energy that is looked at, so no onset is given. A clear window, in which it stays under 1 just above the plasmon, is looked for only where the plasmon lies under 5 eV.", "At 633 nm, by axis, ε is −9.7 + 13i across c and 1.6 + 8.5i along c. Depending on the polarisation, it reflects 65% across c and 36% along c, a contrast of 29 points.", "The absorption of a small sphere of it in water has no strong, clear peak between 0.5 and 5 eV, but rises to 126 μm² per μm³ by 5 eV. The sphere's plasmon needs ε₁ near −3.5 and a small ε₂.", "From 1.70 eV to 4.57 eV, ε₁ is negative for one polarisation and positive for another, and that is the widest of several such stretches. But to count as hyperbolic it has to be larger in size than ε₂ in both, and no such range is 0.05 eV wide. Within that stretch it comes nearest at 3.04 eV, where ε is −4.8 + 11i across c and 3.9 + 8.7i along c.", "The remaining notes are on the crystal's structure and ground state.", "The magnetic order is undecided, since no order with opposed spins was tried. DFT often gives a metal weak moments that the real one lacks, so this one's may not be real."]}, "run_times": {"this_property": ["r²SCAN single point with independent-particle optics (4 atoms, 2,646 k-points, 62 bands, k·p interpolation between the k-points, spin-polarised): 71 s on 16 vCPUs (AMD EPYC)."]}}